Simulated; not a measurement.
{"formula": "BaAg2ZrS4", "space_group": "I222", "property": "Pockels effect", "method": {"name": "r²SCAN perturbation theory for χ⁽²⁾, the Raman tensors and the Born charges, and r²SCAN+rVV10 finite displacements for the vibrations at Γ, in a clamped cell at 0 K and at low optical frequency", "program": "The DFT code, with our own scripts for combining those by Veithen, Gonze and Ghosez's formula", "known_error": "In our tests on three crystals whose gaps in r²SCAN are under 1.5 eV, CdSe's r was 0.9 times the measured one, GaAs's 1.4 times, and CuCl's had the wrong sign."}, "notes": ["r is in Voigt's notation, with x, y and z along a, b and c. Symmetry gives the entries that aren't listed, and all change sign in the inverted crystal.", "Each largest value is over all polarisations of the light and directions of the field. The field's sense, which isn't given, is the one that makes r positive, and its parts' signs follow that.", "A field E changes the refractive index n by −n³rE/2.", "The remaining notes are on the crystal's structure and ground state.", "r²SCAN+rVV10 puts Cu's and Ag's filled d levels too high, so such a compound's gap is typically 0.6 to 1.1 eV too narrow, and can close."], "values": {"largest_r_pm_per_V": 6.58, "largest_n3r_pm_per_V": 109, "largest_n3r_over_the_permittivity_along_the_field_pm_per_V": 8.34, "of_the_largest_r": {"light_polarised": "at θ = 49° from z and φ = 29° from x", "field": "at θ = 68° from z and φ = 67° from x", "electrons_part_pm_per_V": 2.36, "ions_part_pm_per_V": 4.22, "clamped_permittivity_along_the_field": 13.9, "vibrations_that_give_most": [{"frequency_cm-1": 58, "part_pm_per_V": 1.32, "kinetic_energy": "78% on Ag"}, {"frequency_cm-1": 72, "part_pm_per_V": 0.88, "kinetic_energy": "53% on Ba, 24% on Ag and 18% on S"}, {"frequency_cm-1": 60, "part_pm_per_V": 0.5, "kinetic_energy": "53% on Ag, 24% on Ba and 15% on S"}]}, "of_the_largest_n3r_over_the_permittivity": {"light_polarised": "at θ = 55° from z and φ = 44° from x", "field": "at θ = 54° from z and φ = 40° from x", "refractive_index": 2.554, "r_pm_per_V": 6.26, "electrons_part_pm_per_V": 2.47, "ions_part_pm_per_V": 3.8, "clamped_permittivity_along_the_field": 12.5, "vibrations_that_give_most": [{"frequency_cm-1": 60, "part_pm_per_V": 1.14, "kinetic_energy": "53% on Ag, 24% on Ba and 15% on S"}, {"frequency_cm-1": 58, "part_pm_per_V": 0.62, "kinetic_energy": "78% on Ag"}]}, "r_pm_per_V": {"r52": 6.49, "r63": 5.04, "r41": 4.96}, "electrons_parts_pm_per_V": {"r52": 2.16, "r63": 2.07, "r41": 2.21}, "ions_parts_pm_per_V": {"r52": 4.33, "r63": 2.96, "r41": 2.75}, "refractive_indices_for_light_polarised": {"along a": 2.589, "along b": 2.562, "along c": 2.509}}, "structure": {"cell": {"a": 6.613, "b": 7.245, "c": 8.259}, "sites": [["Ag", "4i", 0, 0, 0.3257], ["Ba", "2b", 0.5, 0, 0], ["Zr", "2d", 0, 0.5, 0], ["S", "8k", 0.1997, 0.3009, 0.1729]], "relaxed_in": "r²SCAN+rVV10", "starting_structure": "a calculated one from the Alexandria database"}, "ground_state": {"method": "r²SCAN+rVV10", "program": "dft", "energy_above_hull_meV_per_atom": 71, "magnetic_order": "none"}, "notes_on_the_results": {"notes": ["The electrons' response keeps r²SCAN's own gap, which is about 1.2 eV on its k-mesh, though a mesh can miss the band edges. The cell is clamped, as above its acoustic resonances, so the part that a piezoelectric strain adds is left out.", "The product n³r is largest for about the same light and field as r."]}, "run_times": {"this_property": ["r²SCAN DFPT Raman tensors and χ⁽²⁾ with their ground state (8 atoms, 4×4×4 k-mesh, 7×7×7 k-mesh for the density and further k-points of its own for the field's response): 2.0 min on 16 vCPUs (AMD EPYC).", "r²SCAN+rVV10 finite-difference Γ-point phonons with their ground state (8 atoms, 5×5×5 k-mesh): 35 s on 16 vCPUs (AMD EPYC).", "r²SCAN DFPT permittivity and Born charges with their ground state (8 atoms, 5×5×5 k-mesh, further k-points of its own for the field's response): 27 s on 16 vCPUs (AMD EPYC).", "Together these used 49 vCPU-minutes."]}}